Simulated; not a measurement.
{"formula": "Ni7Pd5", "space_group": "C2/m", "property": "electric field gradients and quadrupole couplings", "method": {"name": "r²SCAN", "program": "our DFT code", "known_error": "In our tests on 74 crystals, none a known magnet or with a U, 83 quadrupole couplings lay typically 10% from the measured ones, but small ones can be far off, and in four salts with nearly degenerate d orbitals Fe's Mössbauer splittings were mostly 1.6 to 3 times too large."}, "notes": ["The gradients are for atoms at rest. Vzz is the tensor's principal value of largest size. A coupling is the size of eQVzz/h, for the isotope's tabulated quadrupole moment Q (Stone, IAEA, INDC(NDS)-0833, 2021). A site's number counts its element's sites in the structure's order.", "The gradient at Ni1, Ni2, Ni3 and Ni4 is less sure than the known error says. In our repeats of gradients over 0.3 × 10²¹ V/m² that passed our other checks, our DFT code's and VASP's sizes differed by over a quarter at 17 of 48 sites of Ni and 12 of 44 of Ir, against 4% of all others.", "The gradients are those of the magnetic state, whose order, uneven filling of the orbitals or slight distortion can give a site a gradient or an asymmetry that the structure's symmetry forbids. Where it makes a site's atoms differ, the largest is given. An NQR line leaves out the hyperfine field of that order, which would split it.", "The remaining notes are on the crystal's structure and ground state.", "r²SCAN can give a metal moments that are too large, or that the real one lacks, and can choose the wrong order."], "caution": "Some of these results are doubtful; see the notes after them.", "structure": {"cell": {"a": 13.344, "b": 2.651, "c": 9.717, "beta": 117.99}, "sites": [["Ni", "2a", 0, 0, 0], ["Ni", "4i", 0.1296, 0, 0.7455], ["Ni", "4i", 0.1661, 0, 0.495], ["Ni", "4i", 0.4705, 0, 0.7446], ["Pd", "2d", 0, 0.5, 0.5], ["Pd", "4i", 0.1994, 0, 0.258], ["Pd", "4i", 0.3404, 0, 0.0082]], "relaxed_in": "r²SCAN", "starting_structure": "a calculated one from the Alexandria database"}, "values": {"sites": {"Ni1": {"Vzz_1e21_V_per_m2": -2.36, "asymmetry": 0.94, "Vzz_axis": "along a", "isotope": "61Ni", "quadrupole_coupling_size_MHz": 9.23, "highest_NQR_line_MHz": 5.25}, "Ni2": {"Vzz_1e21_V_per_m2": 1.07, "asymmetry": 0.34, "Vzz_axis": "at 32° to its shortest bond (to Ni)", "isotope": "61Ni", "quadrupole_coupling_size_MHz": 4.2, "highest_NQR_line_MHz": 2.14}, "Ni3": {"Vzz_1e21_V_per_m2": -1.35, "asymmetry": 0.12, "Vzz_axis": "at 47° to its shortest bond (to Pd)", "isotope": "61Ni", "quadrupole_coupling_size_MHz": 5.28, "highest_NQR_line_MHz": 2.64}, "Ni4": {"Vzz_1e21_V_per_m2": -0.99, "asymmetry": 0.45, "Vzz_axis": "at 42° to its shortest bond (to Ni)", "isotope": "61Ni", "quadrupole_coupling_size_MHz": 3.88, "highest_NQR_line_MHz": 2.0}, "Pd1": {"Vzz_1e21_V_per_m2": -2.4, "asymmetry": 0.76, "isotope": "105Pd", "quadrupole_coupling_size_MHz": 38.3, "highest_NQR_line_MHz": 10.5}, "Pd2": {"Vzz_1e21_V_per_m2": 2.48, "asymmetry": 0.68, "isotope": "105Pd", "quadrupole_coupling_size_MHz": 39.6, "highest_NQR_line_MHz": 11.0}, "Pd3": {"Vzz_1e21_V_per_m2": 1.97, "asymmetry": 0.16, "isotope": "105Pd", "quadrupole_coupling_size_MHz": 31.4, "highest_NQR_line_MHz": 9.38}}}, "ground_state": {"method": "r²SCAN", "program": "our DFT code", "energy_above_hull_meV_per_atom": 68, "magnetic_order": "ferromagnetic"}, "notes_on_the_results": {"notes": ["By Löwdin's projections, Ni1's d orbitals hold 8.71 electrons, and dxy + dx²−y² − (dxz + dyz)/2 − dz² is +0.01, with z along the axis of Vzz; Ni2's d orbitals hold 8.77 electrons, and dxy + dx²−y² − (dxz + dyz)/2 − dz² is +0.02, with z along the axis of Vzz; Ni3's d orbitals hold 8.72 electrons, and dxy + dx²−y² − (dxz + dyz)/2 − dz² is −0.03, with z along the axis of Vzz. These counts move charge from anions to cations, so they compare only between sites with like neighbours, and to about 0.03 electron. A positive imbalance makes Vzz more positive, but uneven p orbitals, which aren't counted, often outweigh it.", "The gradient at Pd1, Pd2 and Pd3 is what is left of large parts that cancel. In our repeats of gradients over 0.3 × 10²¹ V/m² that passed our other checks, our DFT code's and VASP's sizes differed by over a quarter at 3 of 36 sites of Pd and 12 of 55 of Pt.", "At Pd1, Pd2 and Pd3, a coarser mesh of k-points may change the gradient by up to a quarter, or by 0.04 × 10²¹ V/m² where it is small.", "Where the asymmetry is near 1, Vzz's sign and axis say little."]}, "run_times": {"this_property": ["Our DFT code, r²SCAN single point with electric field gradients, 2 runs (12 atoms, spin-polarised): 1.8 min (576 k-points) and 4.4 min (1,344 k-points) on 16 vCPUs (AMD EPYC).", "Our DFT code, r²SCAN single point (12 atoms, 576 k-points, spin-polarised): 2.5 min on 16 vCPUs (AMD EPYC).", "Together these used 2.3 vCPU-hours."]}}